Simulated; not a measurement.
{"formula": "La6Rh3Zn", "space_group": "P2_1/m", "property": "electric field gradients and quadrupole couplings", "method": {"name": "r²SCAN", "program": "dft", "known_error": "In our tests on 74 crystals, 83 quadrupole couplings of various elements lay typically 10% from the measured ones, and within 25% four times in five, though small ones can be far off."}, "notes": ["The gradients are for atoms at rest. Vzz is the tensor's principal value of largest size. A coupling is the size of eQVzz/h, for the isotope's tabulated quadrupole moment Q (Stone, IAEA, INDC(NDS)-0833, 2021). A site's number counts its element's sites in the structure's order."], "caution": "Some of these results are doubtful; see the notes after them.", "structure": {"cell": {"a": 12.245, "b": 4.195, "c": 12.367, "beta": 110.01}, "sites": [["La", "2e", 0.0423, 0.25, 0.3967], ["La", "2e", 0.1057, 0.25, 0.9417], ["La", "2e", 0.3702, 0.25, 0.5412], ["La", "2e", 0.5717, 0.25, 0.9086], ["La", "2e", 0.7169, 0.25, 0.2399], ["La", "2e", 0.7805, 0.25, 0.7408], ["Rh", "2e", 0.0535, 0.25, 0.1651], ["Rh", "2e", 0.3409, 0.25, 0.9194], ["Rh", "2e", 0.8047, 0.25, 0.5031], ["Zn", "2e", 0.4476, 0.25, 0.2991]], "relaxed_in": "r²SCAN", "starting_structure": "a calculated one from the Alexandria database"}, "values": {"sites": {"La1": {"Vzz_1e21_V_per_m2": -3.33, "asymmetry": 0.07, "Vzz_axis": "at 89° to its shortest bond (to Rh)", "isotope": "139La", "quadrupole_coupling_size_MHz": 16.6, "highest_NQR_line_MHz": 3.56}, "La2": {"Vzz_1e21_V_per_m2": 4.44, "asymmetry": 0.15, "Vzz_axis": "along b", "isotope": "139La", "quadrupole_coupling_size_MHz": 22.1, "highest_NQR_line_MHz": 4.72}, "La3": {"Vzz_1e21_V_per_m2": 6.51, "asymmetry": 0.17, "Vzz_axis": "at 68° to its shortest bond (to Rh)", "isotope": "139La", "quadrupole_coupling_size_MHz": 32.4, "highest_NQR_line_MHz": 6.93}, "La4": {"Vzz_1e21_V_per_m2": 9.56, "asymmetry": 0.01, "Vzz_axis": "towards a neighbouring Rh", "isotope": "139La", "quadrupole_coupling_size_MHz": 47.6, "highest_NQR_line_MHz": 10.2}, "La5": {"Vzz_1e21_V_per_m2": -3.93, "asymmetry": 0.81, "Vzz_axis": "towards a neighbouring Rh", "isotope": "139La", "quadrupole_coupling_size_MHz": 19.6, "highest_NQR_line_MHz": 3.9}, "La6": {"Vzz_1e21_V_per_m2": 6.33, "asymmetry": 0.07, "Vzz_axis": "towards a neighbouring Rh", "isotope": "139La", "quadrupole_coupling_size_MHz": 31.5, "highest_NQR_line_MHz": 6.76}, "Rh1": {"Vzz_1e21_V_per_m2": -6.2, "asymmetry": 0.36}, "Rh2": {"Vzz_1e21_V_per_m2": 4.2, "asymmetry": 0.59}, "Rh3": {"Vzz_1e21_V_per_m2": -11.6, "asymmetry": 0.35}, "Zn": {"Vzz_1e21_V_per_m2": -5.13, "asymmetry": 0.26, "isotope": "67Zn", "quadrupole_coupling_size_MHz": 15.1, "highest_NQR_line_MHz": 4.48}}}, "ground_state": {"method": "r²SCAN", "program": "dft", "energy_above_hull_meV_per_atom": 41, "magnetic_order": "none"}, "notes_on_the_results": {"notes": ["At Rh1, Rh2, Rh3 and Zn, a coarser mesh of k-points may change the gradient by up to a quarter, or by 0.04 × 10²¹ V/m² where it is small.", "Where the asymmetry is near 1, Vzz's sign and axis say little."]}, "run_times": {"this_property": ["r²SCAN single point with electric field gradients, 2 runs (20 atoms): 51 s (144 k-points) and 98 s (360 k-points) on 16 vCPUs (Intel Xeon)."]}}